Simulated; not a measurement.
{"formula": "Fe4Ge", "space_group": "I4/m", "property": "plasma frequency and Fermi velocity", "method": {"name": "r²SCAN", "program": "The DFT code and BoltzTraP2 26.3.1", "known_error": "In our tests on 28 metals, its plasma frequencies missed the measured ones by 13% in the median and were mostly too high, most of all in the magnets Fe and FeSn, at 1.7 and 2.6 times the measured."}, "notes": ["BoltzTraP2 interpolated the bands from 1311 irreducible k-points. The sums over the Fermi surface are at 300 K, without spin–orbit coupling. The plasma frequency is Drude's, unscreened. All electrons are taken to have one mean free path λ, which isn't calculated. Correlations that make electrons heavier are left out.", "These are the figures of the magnetic order that is given, and can change much with that order.", "The remaining notes are on the crystal's structure and ground state.", "r²SCAN puts the magnetic metals Cr, Fe and Co too low in energy beside many of their compounds, so one that has been made can seem unstable, most of all where that element is among its competing phases.", "r²SCAN can give a metal moments that are too large, or that the real one lacks, and can choose the wrong order."], "values": {"plasma_frequency_eV": 5.4, "rms_fermi_velocity_1e5_m_per_s": 5.03, "resistivity_times_mean_free_path_1e-16_ohm_m2": 10.6, "lowest_plasma_frequency_eV": 5.34, "highest_plasma_frequency_eV": 5.52, "resistivity_times_mean_free_path_along_best_axis_1e-16_ohm_m2": 9.44, "resistivity_times_mean_free_path_along_worst_axis_1e-16_ohm_m2": 11.3, "spin_polarisation_of_current_percent": 71}, "structure": {"cell": {"a": 6.333, "c": 3.029}, "sites": [["Fe", "8h", 0.1934, 0.3941, 0], ["Ge", "2a", 0, 0, 0]], "relaxed_in": "r²SCAN", "starting_structure": "a calculated one from the Alexandria database"}, "ground_state": {"method": "r²SCAN", "program": "dft", "energy_above_hull_meV_per_atom": 36, "magnetic_order": "ferromagnetic"}, "notes_on_the_results": {"notes": ["The plasma frequency is 5.34 eV in the ab plane and 5.52 along c, with a root mean square of 5.40.", "The resistivity times λ is 11.3 × 10⁻¹⁶ Ω m² in the ab plane and 9.44 along c, with a harmonic mean of 10.6.", "The mean plasma frequency is 4.99 eV for the majority spin and 2.07 eV for the minority spin, which add in squares. In these sums the two spins have 0.18 and 0.36 states per eV and atom, with root-mean-square velocities of 8.03 and 2.36 × 10⁵ m/s. With one relaxation time, the current's spin polarisation is 71%, in favour of the majority spin.", "The remaining notes are on the crystal's structure and ground state.", "Another structure of this formula, one built by analogy with a form of Pd₄Ge, in space group P-1, lies 31 meV per atom below the crystal."]}, "run_times": {"this_property": ["r²SCAN single point with band energies, 6 runs (5 atoms, 1,536 k-points, spin-polarised): from 11 s (bands at 320 k-points) to 15 s (bands at 656 k-points) on 16 vCPUs (AMD EPYC), summing to 78 s.", "BoltzTraP2, band interpolation and Boltzmann transport, 3 runs (5 atoms, 9 bands): from 18 s (168 irreducible k-points) to 25 s (1,311 irreducible k-points) on 4 vCPUs (Intel Xeon), summing to 63 s.", "Together these used 25 vCPU-minutes."]}}